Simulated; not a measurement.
{"formula": "AgSb(SO4)2", "space_group": "R-3", "property": "lattice thermal conductivity", "of": {"temperature_K": 300}, "method": {"name": "harmonic phonons by finite displacements in r²SCAN", "program": "Our DFT code for the forces and phonopy 4.13 for the interpolation, with our own scripts for the force constants and sums", "known_error": "In our tests of r²SCAN, 11 of 136 crystals with a measured structure had an imaginary mode, and in 7 crystals whose lowest mode was at 20i to 73i cm⁻¹, VASP's lay within 9 cm⁻¹ of it."}, "notes": ["Wavevectors q are in the reciprocal axes of the conventional cell.", "The values leave out spin–orbit coupling.", "The remaining notes are on the crystal's structure and ground state.", "r²SCAN puts Cu's and Ag's filled d levels too high, so such a compound's gap is typically 0.8 to 1.5 eV too narrow, and can close."], "caution": "Some of these results are doubtful; see the notes after them.", "structure": {"cell": {"a": 4.975, "c": 21.549}, "sites": [["Ag", "3a", 0, 0, 0], ["Sb", "3b", 0, 0, 0.5], ["S", "6c", 0, 0, 0.2548], ["O", "6c", 0, 0, 0.3219], ["O", "18f", 0.017, 0.2899, 0.7699]], "relaxed_in": "r²SCAN", "starting_structure": "a calculated one from the Alexandria database"}, "values": {"conductivity_W_per_m_K": null}, "ground_state": {"method": "r²SCAN", "program": "our DFT code", "energy_above_hull_meV_per_atom": 52, "magnetic_order": "none"}, "notes_on_the_results": {"notes": ["No conductivity was calculated, since the Boltzmann equation needs every phonon to be real.", "There are imaginary modes at 4 of the 4 wavevectors that were calculated. The lowest calculated mode is 115i cm⁻¹ at q = (1/2, 0, 1/2). It has 86% of its kinetic energy on O. O moves furthest. So the crystal would distort at 0 K, unless zero-point motion prevents it. Heat can make such a structure stable, which harmonic phonons can't show."]}, "run_times": {"this_property": ["Our DFT code, r²SCAN single point, 15 runs (12 atoms, 128 k-points): 11 to 24 s each on 4 vCPUs, summing to 4.9 min.", "Our DFT code, r²SCAN single point, 45 runs (24 atoms, 64 k-points): 8 to 19 s each on 16 vCPUs, summing to 9.5 min.", "Our DFT code, r²SCAN DFPT permittivity and Born charges with their ground state (12 atoms, 81 k-points, further k-points of its own for the field's response): 14 s on 16 vCPUs (AMD EPYC).", "phonopy, phonon spectrum and thermal properties from given force constants (12 atoms): 16 s on 4 vCPUs (Intel Xeon).", "phonopy, phonon density of states from given force constants (12 atoms): 8 s on 4 vCPUs (Intel Xeon).", "Together these used 2.9 vCPU-hours."]}}